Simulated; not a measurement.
{"material": "amorphous In₆₆Zn₃₄ oxide", "family": "amorphous oxide semiconductors", "design": {"base": "In", "second": "Zn", "second_percent": 34, "third": null, "third_percent": 0, "fourth": null, "fourth_percent": 0}, "nominal_atomic_percent": {"In": 28.33, "O": 57.08, "Zn": 14.59}, "method": "The learned potential PET-MAD-S 1.6 cooled 6 melts of about 99 atoms (starting temperature 3200 to 3600 K) at 70 to 230 K/ps, with its pressure corrected to DFT's, to 45% of their starting temperature, and then to 300 K in a few ps. r²SCAN+rVV10 then relaxed each glass's atoms and volume at 0 K. Springs kept the hot anions from pairing. So fast a quench leaves more disorder than a real glass has, and the composition may really crystallise or unmix. VASP then calculated the cells in r²SCAN+rVV10 at one k-point, without spin. A cell counts as relaxed if no force is over 0.15 eV/Å. A learned potential proposes how the ions follow a strain or a field, and directions in which it slides are pinned. That can leave one cell's modulus a fifth too high. The moduli are Voigt's averages, an upper bound. Neighbours are counted within 1.32 times the cation's usual distance to its three nearest anions, and their means are over the cations. The mean bond length averages each kind of bond's median. The formation energy is from the elements' crystals and molecules, whose runs had their own cutoff and k-meshes, with no correction. The electrons' responses are plain r²SCAN's. ε∞ is from our DFT code, by perturbation theory on a 3×3×3 mesh, with the cells as VASP had relaxed them. The ions' part of κ is VASP's, with Born charges from a finite field at one k-point. The spectrum is VASP's, of independent electrons on a 3×3×3 mesh, with the empty bands raised by HSE06's shift. Tauc's line is fitted where α is 30,000 to 200,000 per cm, and no gap is given where it ends well below the cells' lowest transitions. The index is at 633 nm, from our DFT code's ε∞, with that spectrum's dispersion.", "check_against_measurements": {"summary": "Against measurements on dense films and bulk glasses of oxides and oxynitrides, this method's mean error, and its root-mean-square error in a change, were: density 1% low and 5% (45 cases); Young's modulus 18% low and 21% (29 cases); index 1% high and 3% (34 cases); dielectric constant κ 3% low and 37% (76 cases); Tauc gap 13% low and 23% (31 cases, and 1 with no value). Over amorphous materials of all sorts, they were 1% high and 2% for 50 bond lengths, and 1% high and 13% for 53 coordination numbers. No formation energy or thermal conductivity was compared. Those cases had ε∞ from VASP's finite field at one k-point, so the index and κ with our DFT code's ε∞ haven't been compared with measurements.", "properties": {"density": {"bar": "met", "least_change_taken_as_resolved": "12%"}, "Young's modulus": {"bar": "missed, with an error in a change of 21% (23% among films), against a bar of 11% and 64% for predicting no change", "least_change_taken_as_resolved": "26%"}, "refractive index": {"bar": "missed, with an error in a change of 4.1% among films, against a bar of 3.5% and 19% for predicting no change", "least_change_taken_as_resolved": "7%"}, "dielectric constant κ": {"bar": "missed, with an error in a change of 37% (45% among films), against a bar of 15% and 90% for predicting no change", "least_change_taken_as_resolved": "57%"}, "mean bond length": {"bar": "missed, with an error in a change of 2.7% among films, against a bar of 2% and 22% for predicting no change", "least_change_taken_as_resolved": "4%"}, "mean coordination number": {"bar": "missed, with an error in a change of 13% (15% among films), against a bar of 10% and 69% for predicting no change", "least_change_taken_as_resolved": "17%"}}}, "density_g_per_cm3": {"mean": 6.457, "standard_error": 0.019, "cells": 6}, "youngs_modulus_gpa": {"mean": 95.04, "standard_error": 3.714, "cells": 6}, "refractive_index": {"mean": 2.213, "standard_error": 0.012, "cells": 4}, "static_dielectric_constant": {"mean": 15.731, "standard_error": 1.089, "cells": 4}, "mean_coordination": {"mean": 5.016, "standard_error": 0.028, "cells": 6}, "mean_bond_length_angstrom": {"mean": 2.108, "standard_error": 0.003, "cells": 6}, "formation_energy_ev_per_atom": {"mean": -1.698, "standard_error": 0.006, "cells": 6}, "reuss_lower_bound_on_youngs_modulus_gpa": 85.616, "neighbours": {"In": {"O": {"number": 5.435, "median_distance_angstrom": 2.154}}, "O": {"In": {"number": 2.693, "median_distance_angstrom": 2.154}, "Zn": {"number": 1.08, "median_distance_angstrom": 1.994}}, "Zn": {"O": {"number": 4.207, "median_distance_angstrom": 1.994}}}, "notes_on_the_results": {"remarks": ["1 of the 6 melts showed Bragg peaks at first, and ended amorphous only when cooled again, faster.", "HSE06's highest filled and lowest empty levels at Γ, which may be a defect's, lie 1.99, 1.87, 1.97, 1.95 eV apart in the cells. It puts the six levels on each side of the gap 1.15 eV further apart, on average, than r²SCAN does.", "No Tauc gap is given, since the fitted line ends below the cells' lowest transitions.", "The cells' own indices are 2.182, 2.223, 2.237, 2.210, and those cells' mean density is 6.459 g/cm³.", "These cells' mean spectrum absorbs at the index's wavelength (α is about 1,000 cm⁻¹), so that figure is the real part."]}, "run_times": ["r²SCAN response to a field in our DFT code, 4 runs (98 to 100 atoms): 27 to 34 s each on one H100."]}